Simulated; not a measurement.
{"formula": "CsAlH4", "space_group": "Pnma", "property": "dielectric response", "method": {"name": "r²SCAN perturbation theory, at 0 K", "program": "dft", "known_error": "In our tests against measurements, in r²SCAN, electronic permittivities of main-group and closed-shell compounds were typically 4% too high (65 crystals), and static ones under 20 were 4% off (85, mostly measured at room temperature)."}, "notes": ["The indices and the reflectance, at normal incidence, hold well below the gap and above the vibrations, and the polarisability is by Clausius and Mossotti's relation. A single permittivity is a mean over directions, and the single index and the reflectance follow from the mean electronic permittivity. The principal indices are listed lowest first, and the birefringence is their spread.", "Tensors have x along a and y in the plane of a and b, and a Born tensor is that of the atom at its site's listed position, with a row for each direction of the field. An element's sites are numbered in the structure's order.", "The listed frequencies are harmonic, at Γ and transverse, with each degenerate set given once. Stability away from Γ wasn't calculated.", "The remaining notes are on the crystal's structure and ground state.", "The gap in r²SCAN is typically 20 to 30% too narrow, by our tests."], "structure": {"cell": {"a": 9.949, "b": 6.029, "c": 7.882}, "sites": [["Cs", "4c", 0.1809, 0.25, 0.1621], ["Al", "4c", 0.065, 0.25, 0.6847], ["H", "4c", 0.1902, 0.25, 0.5521], ["H", "4c", 0.4194, 0.25, 0.9088], ["H", "8d", 0.0785, 0.0324, 0.8064]], "relaxed_in": "r²SCAN", "starting_structure": "a calculated one from the Materials Cloud three-dimensional crystals database, as copied in the data set Massive Atomic Diversity"}, "values": {"static_permittivity": 6.09, "electronic_permittivity": 2.5, "ionic_permittivity": 3.59, "refractive_index": 1.58, "principal_refractive_indices": [1.58, 1.583, 1.584], "birefringence": 0.004, "reflectance_below_the_gap": 0.051, "electronic_polarisability_Å3_per_formula_unit": 9.42, "static_permittivity_tensor": [[5.56, 0, 0], [0, 6.86, 0], [0, 0, 5.85]], "electronic_permittivity_tensor": [[2.51, 0, 0], [0, 2.51, 0], [0, 0, 2.5]], "born_charges_e": [{"site": "Cs", "mean": 1.2, "tensor": [[1.22, 0, -0.06], [0, 1.19, 0], [-0.06, 0, 1.2]]}, {"site": "Al", "mean": 1.38, "tensor": [[1.36, 0, 0.06], [0, 1.43, 0], [0.03, 0, 1.36]]}, {"site": "H1", "mean": -0.64, "tensor": [[-0.66, 0, 0.1], [0, -0.6, 0], [0.11, 0, -0.67]]}, {"site": "H2", "mean": -0.64, "tensor": [[-0.75, 0, 0.11], [0, -0.57, 0], [0.11, 0, -0.6]]}, {"site": "H3", "mean": -0.65, "tensor": [[-0.59, 0, -0.03], [0.01, -0.72, 0.11], [-0.01, 0.1, -0.65]]}], "infrared_active_frequencies_cm-1": [48, 57, 84, 89, 90, 117, 118, 249, 264, 293, 325, 719, 731, 752, 781, 789, 792, 801, 870, 1706, 1718, 1731, 1746, 1770, 1802, 1806], "permittivity_that_each_adds": [0.05, 0.08, 0.44, 1.15, 0.61, 0.28, 0.16, 0.0, 0.0, 0.0, 0.0, 0.26, 0.19, 0.0, 0.21, 0.04, 0.01, 0.01, 0.0, 0.04, 0.04, 0.0, 0.03, 0.0, 0.0, 0.0], "other_optical_frequencies_cm-1": [34, 35, 37, 39, 39, 44, 69, 90, 92, 102, 102, 105, 120, 123, 253, 258, 261, 263, 294, 300, 308, 310, 723, 752, 757, 768, 771, 785, 787, 791, 795, 805, 820, 839, 1707, 1712, 1715, 1724, 1741, 1744, 1747, 1799, 1803], "highest_polar_longitudinal_frequency_cm-1": 1807}, "ground_state": {"method": "r²SCAN", "program": "dft", "energy_above_hull_meV_per_atom": 0, "magnetic_order": "none"}, "notes_on_the_results": {"notes": ["Of the 3.59 that the ions add to the mean permittivity, 1.15 comes from the vibration at 89 cm⁻¹ (kinetic energy 66% Al, 18% Cs and 16% H), 0.61 from that at 90 cm⁻¹ (69% Al, 16% H and 14% Cs) and 0.44 from that at 84 cm⁻¹ (70% Al and 22% H). The polar vibrations' mean frequency, weighted by what each adds and taken over inverse squares, is 102 cm⁻¹. That leaves out those under 57 cm⁻¹, which together add only 0.05.", "The lowest optical vibration's kinetic energy is 81% Cs and 17% Al, and the highest one's 100% H.", "The structure's symmetry forbids piezoelectricity."]}, "run_times": {"this_property": ["r²SCAN DFPT Γ-point phonons, permittivity and Born charges with their ground state (24 atoms, 24 k-points, further k-points of its own for the field's response): 25 s on 16 vCPUs (AMD EPYC)."]}}